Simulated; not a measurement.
{"formula": "MgRuRhGe", "space_group": "F-43m", "property": "relaxed structure and formation energy", "method": {"name": "r²SCAN", "program": "dft", "known_error": "On alloys and other crystals with few anions or none in our tests, it missed measured formation enthalpies by 0.05 eV per atom and volumes by 1.5% on average. Its competing phases and elements may have used any of our builds. Put on one zero, their energies agreed within 0.13 meV per atom in nine of ten, but about one magnetic run in fifty ended in another state."}, "notes": ["A learned potential took the relaxation's first steps, and DFT finished it. No distortion of lower symmetry was looked for, except any that an order of spins or orbitals brings, so the crystal may be unstable against one.", "The hull is built from a list of measured and predicted phases of these elements, in the same method. Most of those were relaxed by a learned potential and then loosely by DFT, which in a few left the potential's cell as it was.", "In our tests the cohesive energies of 22 transition metals missed by 0.4 eV per atom on average, and a compound carries its elements' errors in proportion.", "The states at the Fermi level are averaged over about 0.1 eV.", "Our list of phases has no other structure of this formula, so none was compared."], "values": {"formation_energy_eV_per_atom": -0.452, "energy_above_hull_meV_per_atom": 16, "cohesive_energy_eV_per_atom": 4.78, "band_gap_eV": 0.0, "states_at_fermi_level_per_eV_per_atom": 0.27, "unenhanced_sommerfeld_coefficient_mJ_per_K2_per_mol_of_atoms": 0.64, "density_g_per_cm3": 9.07, "volume_Å3_per_atom": 13.77, "magnetic_order": "none", "dimensions_of_bonding": 3, "is_polar": false, "nearest_neighbours_Å": {"Mg–Rh": 2.62, "Mg–Ru": 2.62, "Ru–Ge": 2.62}, "neighbours": {"Mg": "4 Rh at 2.62 Å, 4 Ru at 2.62 Å and 6 Ge at 3.02 Å", "Ru": "4 Mg at 2.62 Å, 4 Ge at 2.62 Å and 6 Rh at 3.02 Å", "Rh": "4 Mg at 2.62 Å, 4 Ge at 2.62 Å and 6 Ru at 3.02 Å", "Ge": "4 Ru at 2.62 Å, 4 Rh at 2.62 Å and 6 Mg at 3.02 Å"}, "lowest_mixture_of_other_formulas": [{"formula": "Mg2Rh3Ge", "space_group": "P-3m1", "share_of_atoms": 0.5, "formation_energy_eV_per_atom": -0.659, "structure_is_from": "OQMD"}, {"formula": "MgRuGe", "space_group": "P4/nmm", "share_of_atoms": 0.25, "formation_energy_eV_per_atom": -0.371, "structure_is_from": "OQMD"}, {"formula": "Ru2Ge3", "space_group": "Pbcn", "share_of_atoms": 0.139, "formation_energy_eV_per_atom": -0.326, "structure_is_from": "the Materials Project"}, {"formula": "Ru", "share_of_atoms": 0.111}], "energy_above_that_mixture_meV_per_atom": 16}, "structure": {"cell": {"a": 6.039}, "sites": [["Mg", "4a", 0, 0, 0], ["Ru", "4c", 0.25, 0.25, 0.25], ["Rh", "4d", 0.75, 0.75, 0.75], ["Ge", "4b", 0.5, 0.5, 0.5]], "relaxed_in": "r²SCAN", "before_relaxation": {"source": "a calculated one from the Alexandria database", "space_group": "F-43m", "cell": {"a": 6.1}, "sites": [["Mg", "4a", 0, 0, 0], ["Ru", "4c", 0.25, 0.25, 0.25], ["Rh", "4d", 0.75, 0.75, 0.75], ["Ge", "4b", 0.5, 0.5, 0.5]]}}, "notes_on_the_results": {"notes": ["The formation energy is relative to hcp Mg, hcp Ru, fcc Rh and diamond Ge.", "No lower state came from starting with parallel spins."]}, "run_times": {"relaxation_and_ground_state": ["The learned potential PET-MAD, first guess at the structure, which DFT may not use (4 atoms): 11 s on 4 vCPUs (Intel Xeon).", "r²SCAN single point, 4 runs (4 atoms): from 5 s (8×8×8 k-mesh, light settings) to 7 s (6×6×6 k-mesh, spin-polarised) on 4 vCPUs (AMD EPYC), summing to 24 s.", "r²SCAN relaxation, 2 runs (4 atoms, 4 steps): 6 s (9×9×9 k-mesh) and 18 s (16×16×16 k-mesh) on 4 vCPUs (AMD EPYC).", "r²SCAN single point with band energies (4 atoms, 9×9×9 k-mesh, bands at 132 k-points): 8 s on 4 vCPUs (AMD EPYC).", "Together these used 4.5 vCPU-minutes."]}}